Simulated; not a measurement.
{"formula": "Sc5Si2Te", "space_group": "I4/mcm", "property": "surface energy and work function", "of": {"face": "(0 0 1)", "termination": "half a plane of Te, with 2 Sc at 1.43 Å beneath it as cut"}, "method": {"name": "r²SCAN on a slab", "program": "dft", "known_error": "In our r²SCAN tests on four faces of Fe and Ni, work functions were 0.25 to 1.0 eV too low, and Fe's mean surface energy matched measurement; other magnets' are untested."}, "notes": ["The slab was started in the crystal's magnetic order, and no other was tried at the face.", "The surface stress is rough: in our test on one face of a metal, it went from 0.8 to 1.9 N/m with the mesh and the thickness.", "The moments are sizes, for each element's outermost atoms, however deep those lie. Each is within a sphere whose radius is about 0.4 of its atom's shortest bond, so a change in that bond at the face changes the value by that alone.", "The cut leaves half of one plane on each side, and a face that ends in a whole plane can have very different values.", "The cut breaks 23.6 Sc–Sc (3.33 to 3.69 Å) and 19.7 Sc–Te (3.02 to 3.25 Å) bonds per nm², for the two new faces together.", "The slab is bare and stoichiometric. A learned potential (PET-OMat) chose its cut and starting positions, from which r²SCAN relaxed it. A reconstruction may have been missed, and no other thickness was tried.", "The values leave out spin–orbit coupling.", "The remaining notes are on the crystal's structure and ground state.", "r²SCAN can give a metal moments that are too large, or that the real one lacks, and can choose the wrong order."], "structure": {"cell": {"a": 7.129, "c": 13.013}, "sites": [["Sc", "4c", 0, 0, 0], ["Sc", "16l", 0.1642, 0.6642, 0.1405], ["Si", "8h", 0.3683, 0.8683, 0], ["Te", "4a", 0, 0, 0.25]], "relaxed_in": "r²SCAN", "starting_structure": "a calculated one from the Alexandria database", "slab": {"atoms": 64, "thickness_A": 13.0, "surface_cell": {"a": 7.13, "b": 14.26, "gamma": 90.0}}}, "values": {"surface_energy_J_per_m2": 0.77, "work_function_eV": 3.6, "tensile_surface_stress_averaged_over_directions_N_per_m": 0.8, "outer_atoms_move_out_from_slab_middle_A": {"Te": -0.14}, "moment_within_spheres_of_topmost_atoms_μB": {"Sc": 0.24}, "their_moment_within_spheres_in_the_crystal_μB": {"Sc": 0.31}}, "ground_state": {"method": "r²SCAN", "program": "dft", "energy_above_hull_meV_per_atom": 46, "magnetic_order": "ferromagnetic"}, "notes_on_the_results": {"notes": ["Another cut of this face gives 0.77 J/m², as the mean of its two sides."]}, "run_times": {"this_property": ["The learned potential PET-OMat, first guess at the structure, which DFT may not use (16 atoms): 9 s on 4 vCPUs (Intel Xeon).", "The learned potential PET-OMat, screening and relaxations of candidate slabs, 3 runs (at most 96 atoms): from 54 s (1 face) to 2.6 min (13 faces) on 16 vCPUs (Intel Xeon), summing to 4.5 min.", "r²SCAN relaxation in a fixed cell, 6 runs (spin-polarised, cell with vacuum): from 68 s (32 atoms, 36 k-points, 5 steps) to 14 min (64 atoms, 15 k-points, 6 steps) on 16 vCPUs, summing to 34 min.", "r²SCAN single point, 11 runs (spin-polarised): from 73 s (16 atoms, 637 k-points) to 9.1 min (64 atoms, 35 k-points, cell with vacuum) on 16 vCPUs (AMD EPYC), summing to 45 min.", "Together these used 22 vCPU-hours.", "These runs were for 6 cuts of its faces together."]}}